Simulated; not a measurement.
{"series": "Loss of OtBu from MH2(OtBu) as a radical, in the gas", "what_changes": "the central atom, M", "about": "These values are gathered from the members' own records, and the series may have further members that aren't given here. A pair of members is compared in the methods that have both. The methods disagree on it if two put it in opposite orders, each by more than any stated margin, and it's otherwise too close to tell if one is within that margin. Signs are counted likewise. A percentage is null where the mean size is within the margin. Agreement between methods doesn't show that they're right.", "quantities": [{"quantity": "the reaction's enthalpy at 298 K, in kJ/mol", "methods_and_checks": ["Single points, in Gaussian bases, on PBE0-D3(BJ) structures, with shared vibrational and spin–orbit terms. CCSD(T) is in a triple-zeta basis, with MP2's correction to quadruple zeta. A member may never have been made. The check that follows covers only the members that are marked as within it. On 36 measured main-group bond enthalpies (nearly all to H, halogens or alkyls, and none of them to Ga or In), ωB97M-V is off by a mean of 10 kJ/mol (3.1%), and passes the marks that were set beforehand."], "members": [{"member": "BH2(OtBu)", "ωB97M-V": 591.6, "PBE0-D3(BJ)": 569.7, "r²SCAN-D4": 557.7, "ωB97M(2)": 592.0, "CCSD(T)": 589.1}, {"member": "AlH2(OtBu)", "ωB97M-V": 493.2, "PBE0-D3(BJ)": 461.3, "r²SCAN-D4": 461.0, "ωB97M(2)": 492.7, "CCSD(T)": 494.7}, {"member": "GaH2(OtBu)", "ωB97M-V": 393.6, "PBE0-D3(BJ)": 378.8, "r²SCAN-D4": 377.5, "ωB97M(2)": 406.0, "CCSD(T)": 410.6}, {"member": "PH2(OtBu)", "ωB97M-V": 331.9, "PBE0-D3(BJ)": 312.4, "r²SCAN-D4": 300.6, "ωB97M(2)": 334.8, "CCSD(T)": 330.3}, {"member": "AsH2(OtBu)", "ωB97M-V": 270.4, "PBE0-D3(BJ)": 261.2, "r²SCAN-D4": 252.6, "ωB97M(2)": 281.9, "CCSD(T)": 277.3}, {"member": "SbH2(OtBu)", "ωB97M-V": 265.0, "PBE0-D3(BJ)": 254.7, "r²SCAN-D4": 248.3, "ωB97M(2)": 275.5, "CCSD(T)": 273.6}, {"member": "BiH2(OtBu)", "ωB97M-V": 225.8, "PBE0-D3(BJ)": 218.4, "r²SCAN-D4": 214.0, "ωB97M(2)": 236.8, "CCSD(T)": 236.8}], "agreement": {"margin": 4.0, "all methods": {"on_each_member's_sign": {"agree": 7, "disagree": 0}, "on_each_pair's_order": {"agree": 20, "disagree": 0, "too_close_to_tell": 1}}, "PBE0-D3(BJ) against ωB97M-V": {"on_each_member's_sign": {"agree": 7, "disagree": 0}, "on_each_pair's_order": {"agree": 21, "disagree": 0}, "mean_difference": -16.4, "mean_absolute_difference_as_percent_of_the_mean_size": 4.5, "mean_absolute_difference_in_changes_between_members_as_percent_of_their_mean_size": 6.4}, "r²SCAN-D4 against ωB97M-V": {"on_each_member's_sign": {"agree": 7, "disagree": 0}, "on_each_pair's_order": {"agree": 21, "disagree": 0}, "mean_difference": -22.8, "mean_absolute_difference_as_percent_of_the_mean_size": 6.2, "mean_absolute_difference_in_changes_between_members_as_percent_of_their_mean_size": 6.7}, "ωB97M(2) against ωB97M-V": {"on_each_member's_sign": {"agree": 7, "disagree": 0}, "on_each_pair's_order": {"agree": 21, "disagree": 0}, "mean_difference": 6.89, "mean_absolute_difference_as_percent_of_the_mean_size": 1.9, "mean_absolute_difference_in_changes_between_members_as_percent_of_their_mean_size": 4.1}, "CCSD(T) against ωB97M-V": {"on_each_member's_sign": {"agree": 7, "disagree": 0}, "on_each_pair's_order": {"agree": 20, "disagree": 0, "too_close_to_tell": 1}, "mean_difference": 5.84, "mean_absolute_difference_as_percent_of_the_mean_size": 1.9, "mean_absolute_difference_in_changes_between_members_as_percent_of_their_mean_size": 5.4}}}, {"quantity": "the length of the bond that breaks, in Å", "methods_and_checks": ["Relaxed in PBE0-D3(BJ), in the DFT code. On 33 measured gas-phase bond lengths, PBE0-D3(BJ) is off by a mean of 0.009 Å (0.5%), and passes the marks that were set beforehand."], "members": [{"member": "BH2(OtBu)", "PBE0-D3(BJ)": 1.338}, {"member": "AlH2(OtBu)", "PBE0-D3(BJ)": 1.685}, {"member": "GaH2(OtBu)", "PBE0-D3(BJ)": 1.776}, {"member": "PH2(OtBu)", "PBE0-D3(BJ)": 1.629}, {"member": "AsH2(OtBu)", "PBE0-D3(BJ)": 1.782}, {"member": "SbH2(OtBu)", "PBE0-D3(BJ)": 1.959}, {"member": "BiH2(OtBu)", "PBE0-D3(BJ)": 2.066}]}]}